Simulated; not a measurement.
{"formula": "TaNbBeB", "space_group": "Amm2", "property": "orbital make-up of the electronic states", "method": {"name": "r²SCAN, with Löwdin's projections of the states", "program": "our DFT code", "known_error": "In our tests on 61 crystals, our DFT code and VASP agreed within 0.05 eV on a centre and 1 point on a share nine times in ten, but another choice of orbitals often changes a share by 10 to 60% of itself, and typically moves a centre by 0.1 eV, or by 0.3 for an early metal's d and 0.7 for a metal's p."}, "notes": ["Our DFT code projects the states on free atoms' orbitals, made orthogonal by Löwdin's method, and our own script averages over energy, so counts and shares are approximate.", "A shell's centre is the mean energy of the middle 80% of its filled states, over all its element's atoms, and its marks are the means around their 10% and 90% points. Its count includes its share of the bonds, so a formally empty shell has one too.", "Energies are from the Fermi level, and states are counted down to −17 eV. A shell may have gaps between its marks, so its centre is a mean and needn't be a level. Weight in a distant band can pull a mark far out, and the centre too.", "Densities of states are of both spins, and are converged to about 5%, except beside narrow peaks and in dips. Those at the Fermi level are averaged over about 0.1 eV, so beside a steep edge they take in its tail.", "The rest of the states lies in shells that aren't named, such as most elements' outer s, or in no orbital, as between the atoms. Most metals' empty p shells aren't projected on, so their neighbours' counts and shares take in part of that weight.", "These states are calculated without spin–orbit coupling, which would split Ta 5d."], "structure": {"cell": {"a": 3.266, "b": 3.325, "c": 8.925}, "sites": [["Ta", "2a", 0, 0, 0], ["Nb", "2b", 0.5, 0, 0.2921], ["Be", "2a", 0, 0, 0.7071], ["B", "2b", 0.5, 0, 0.5792]], "relaxed_in": "r²SCAN", "starting_structure": "a calculated one from the Alexandria database"}, "values": {"filled_shells": {"Ta 5d": {"electrons_per_atom": 3.8, "centre_eV": -2.22, "lower_mark_eV": -5.6, "upper_mark_eV": -0.5}, "Nb 4d": {"electrons_per_atom": 4.1, "centre_eV": -2.0, "lower_mark_eV": -5.0, "upper_mark_eV": -0.5}, "B 2p": {"electrons_per_atom": 2.6, "centre_eV": -2.99, "lower_mark_eV": -5.5, "upper_mark_eV": -1.2}}, "states_at_the_fermi_level_per_eV_per_atom": 0.36, "mean_states_per_eV_per_atom_in_ranges_from_the_fermi_level": {"−1.5 to 0 eV": 0.73, "−0.3 to 0 eV": 0.43, "0 to 0.3 eV": 0.32, "0 to 1.5 eV": 0.24}, "shares_at_the_fermi_level_percent": {"Nb 4d": 47, "Ta 5d": 40, "B 2p": 4, "the rest": 9}, "states_at_the_fermi_level_per_eV_per_atom_of_its_element": {"Ta 5d": 0.57, "Nb 4d": 0.68, "B 2p": 0.063}}, "ground_state": {"method": "r²SCAN", "program": "our DFT code", "energy_above_hull_meV_per_atom": 0, "magnetic_order": "none"}, "notes_on_the_results": {"notes": ["Within 1.5 eV of the Fermi level the density of states, per eV and atom and averaged over about 0.1 eV, is highest (1.11) at the lower end of that range. Within 1.5 eV of the Fermi level it is lowest (0.15) at +0.90 eV."]}, "run_times": {"this_property": ["Our DFT code, r²SCAN single point with density of states (4 atoms, 11×11×11 k-mesh, 8,820-point k-mesh for the density of states): 20 s on 16 vCPUs (Intel Xeon)."]}}